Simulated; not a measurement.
{"formula": "Ni5Ga2Si", "space_group": "I4/mmm", "property": "plasma frequency and Fermi velocity", "method": {"name": "r²SCAN", "program": "The DFT code and BoltzTraP2 26.3.1", "known_error": "In our tests on 28 metals, its plasma frequencies missed the measured ones by 13% in the median and were mostly too high, most of all in the magnets Fe and FeSn, at 1.7 and 2.6 times the measured."}, "notes": ["BoltzTraP2 interpolated the bands from 212 irreducible k-points. The sums over the Fermi surface are at 300 K, without spin–orbit coupling. The plasma frequency is Drude's, unscreened. All electrons are taken to have one mean free path λ, which isn't calculated. Correlations that make electrons heavier are left out."], "structure": {"cell": {"a": 3.637, "c": 13.535}, "sites": [["Ni", "2a", 0, 0, 0], ["Ni", "8g", 0, 0.5, 0.1212], ["Ga", "4e", 0, 0, 0.2442], ["Si", "2b", 0, 0, 0.5]], "relaxed_in": "r²SCAN", "starting_structure": "a calculated one from the Alexandria database"}, "values": {"plasma_frequency_eV": 4.04, "rms_fermi_velocity_1e5_m_per_s": 4.18, "resistivity_times_mean_free_path_1e-16_ohm_m2": 13.3, "lowest_plasma_frequency_eV": 3.87, "highest_plasma_frequency_eV": 4.37, "resistivity_times_mean_free_path_along_best_axis_1e-16_ohm_m2": 12.8, "resistivity_times_mean_free_path_along_worst_axis_1e-16_ohm_m2": 13.6}, "ground_state": {"method": "r²SCAN", "program": "dft", "energy_above_hull_meV_per_atom": 88, "magnetic_order": "none"}, "notes_on_the_results": {"notes": ["The plasma frequency is 3.87 eV in the ab plane and 4.37 along c, with a root mean square of 4.04. On their own k-mesh, these sums have 0.40 states per eV and atom at the Fermi level.", "The resistivity times λ is 13.6 × 10⁻¹⁶ Ω m² in the ab plane and 12.8 along c, with a harmonic mean of 13.3."]}, "run_times": {"this_property": ["r²SCAN single point with band energies, 2 runs (8 atoms, 512 k-points): 13 s (bands at 87 k-points) and 18 s (bands at 212 k-points) on 4 vCPUs (AMD EPYC).", "r²SCAN single point with band energies (8 atoms, 512 k-points, bands at 320 k-points): 9 s on 16 vCPUs (AMD EPYC).", "BoltzTraP2, band interpolation and Boltzmann transport, 2 runs (8 atoms, 7 bands): 6 s (87 irreducible k-points) and 6 s (212 irreducible k-points) on 4 vCPUs (AMD EPYC).", "Together these used 5.3 vCPU-minutes."]}}